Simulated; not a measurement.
{"formula": "C16H22N4NiO10S2", "space_group": "P-1", "property": "effective masses", "method": {"name": "r²SCAN+rVV10 without spin–orbit coupling or phonons, as the bare bands' conductivity masses, averaged over each edge's carriers at 300 K", "program": "The DFT code and BoltzTraP2 26.3.1"}, "notes": ["A carrier's mass is the harmonic mean over directions.", "The distance to the next band is the least at one k-point, among the states within 0.1 eV of the edge.", "A density-of-states mass is that of one band with both spins which would hold as many carriers.", "The moments are held in their order, which a real crystal may have lost at 300 K. Another order, even of nearly the same energy, can halve or double a heavy mass.", "Values are capped at 50 mₑ. A heavier mass is only rough, and the interpolation's noise can make it far too light.", "Coordinates of k are in the reciprocal axes of the conventional cell.", "The remaining notes are on the crystal's structure and ground state.", "Without a U, the gap in r²SCAN+rVV10 of a compound with moments on an open d shell can be several times too narrow.", "r²SCAN+rVV10 can choose the wrong magnetic order, or give one to a crystal that really has none."], "caution": "Some of these results are doubtful; see the notes after them.", "structure": {"cell": {"a": 8.233, "b": 8.507, "c": 9.055, "alpha": 107.15, "beta": 102.87, "gamma": 111.88}, "sites": [["N", "2i", 0.2243, 0.9522, 0.0669], ["N", "2i", 0.4029, 0.8159, 0.0452], ["H", "2i", 0.0554, 0.7727, 0.2597], ["H", "2i", 0.0879, 0.0265, 0.7455], ["H", "2i", 0.1173, 0.1388, 0.341], ["H", "2i", 0.1504, 0.7248, 0.8402], ["H", "2i", 0.1993, 0.2952, 0.9698], ["H", "2i", 0.2987, 0.3417, 0.1504], ["H", "2i", 0.3355, 0.7262, 0.3396], ["H", "2i", 0.3526, 0.5443, 0.5003], ["H", "2i", 0.3945, 0.1533, 0.3207], ["H", "2i", 0.3818, 0.0185, 0.709], ["H", "2i", 0.4507, 0.729, 0.9907], ["Ni", "1a", 0, 0, 0], ["C", "2i", 0.0611, 0.6934, 0.3331], ["C", "2i", 0.0817, 0.4871, 0.5224], ["C", "2i", 0.0865, 0.3828, 0.6196], ["C", "2i", 0.2201, 0.6666, 0.3781], ["C", "2i", 0.2452, 0.8183, 0.9669], ["C", "2i", 0.2297, 0.565, 0.4692], ["C", "2i", 0.3761, 0.0387, 0.2156], ["C", "2i", 0.4887, 0.9554, 0.2035], ["O", "2i", -0.0011, 0.9209, 0.7571], ["O", "2i", 0.1719, 0.2828, 0.0665], ["O", "2i", 0.2562, 0.2508, 0.7886], ["O", "2i", 0.3133, 0.2565, 0.5377], ["O", "2i", 0.4465, 0.5462, 0.7857], ["S", "2i", 0.2907, 0.3569, 0.6867]], "relaxed_in": "r²SCAN+rVV10", "starting_structure": "a measured one from the Crystallography Open Database"}, "values": {"electron_mass_mₑ": "over 50", "electron_masses_by_direction_mₑ": {"at 7° from c": 25, "at 18° from the normal to the bc plane": "over 50", "at 15° from [1−10]": "over 50"}, "electron_density_of_states_mass_mₑ": 19, "effective_density_of_conduction_states_at_300_K_per_cm3": 2.1e+21, "conduction_bottom_at": "zone-boundary point k = (0.5, −0.5, 0)", "distance_to_the_next_conduction_band_of_its_spin_eV": 0.57, "distance_to_the_conduction_bottom_of_the_other_spin_eV": 0.0, "hole_mass_mₑ": "over 50", "hole_masses_by_direction_mₑ": {"at 4° from a": 46, "at 15° from [111]": "over 50", "at 6° from [01−1]": "over 50"}, "hole_density_of_states_mass_mₑ": 12, "effective_density_of_valence_states_at_300_K_per_cm3": 1.1e+21, "valence_top_at": "Γ", "distance_to_the_next_valence_band_of_its_spin_eV": 0.25, "distance_to_the_valence_top_of_the_other_spin_eV": 0.11}, "ground_state": {"method": "r²SCAN+rVV10", "program": "dft", "energy_above_hull_meV_per_atom": 183, "magnetic_order": "ferromagnetic", "kind_of_order_is_decided_in_this_method": false}, "notes_on_the_results": {"notes": ["The conduction band comes within 0.02 eV of its bottom at Γ too.", "Electrons, whose edge lies at the zone-boundary point k = (0.5, −0.5, 0): 25.3 mₑ at 7° from c, 87 at 18° from the normal to the bc plane and 340 at 15° from [1−10], with a harmonic mean of 56. Their band comes within 0.02 eV of that edge at Γ, where the gap counts as direct. Their density-of-states mass, that of one band with both spins which would hold as many carriers as all their valleys do, is 19.0 mₑ. At the edge's own wavevector, the next band of its spin lies 1.04 eV higher. Among the states within 0.1 eV of the edge, that vertical distance falls to about 0.57 eV. The other spin's edge lies at about the same level.", "Holes, whose edge lies at Γ: 46.5 mₑ at 4° from a, 430 at 15° from [111] and 1200 at 6° from [01−1], with a harmonic mean of 120. Their density-of-states mass, that of one band with both spins which would hold as many carriers as all their valleys do, is 12.4 mₑ. At the edge's own wavevector, the next band of its spin lies 0.30 eV lower. Among the states within 0.1 eV of the edge, that vertical distance falls to about 0.25 eV. The other spin's edge lies about 0.11 eV lower.", "HSE06 puts the valence top at zone-boundary point k = (0, 0, 0.5), so the holes' masses may differ from these.", "The remaining notes are on the crystal's structure and ground state.", "Its volume ends 6% smaller than in the measured structure from which it began. The calculation leaves out thermal and zero-point expansion.", "The magnetic order is undecided, since the lowest states are too close to rank with confidence. The spins lie 8.2 Å or more apart and hardly couple, so they would be paramagnetic at all but the lowest temperatures."], "on_the_method": {"known_error": "We have no test on magnets or on crystals of molecules or on bands as narrow as its electrons' and holes', whose masses depend strongly on the functional, and whose real carriers often hop as small polarons."}}, "run_times": {"this_property": ["r²SCAN+rVV10 single point with band energies, 5 runs (55 atoms, 80 k-points, spin-polarised): from 64 s (bands at 62 k-points) to 2.6 min (bands at 320 k-points) on 16 vCPUs (Intel Xeon), summing to 9.3 min.", "BoltzTraP2, band interpolation and Boltzmann transport (55 atoms, 7 bands, 89 irreducible k-points): 3 s on 4 vCPUs (AMD EPYC).", "Together these used 2.5 vCPU-hours."]}}